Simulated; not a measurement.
{"formula": "MnCO3", "space_group": "R-3c", "property": "band gap", "method": {"name": "HSE06, without phonons or spin–orbit coupling", "program": "dft"}, "notes": ["Excitations within a partly filled d shell can absorb light far below this gap.", "Coordinates of k are in the reciprocal axes of the conventional cell.", "The remaining notes are on the crystal's structure and ground state.", "r²SCAN+U can choose the wrong magnetic order, or give one to a crystal that really has none."], "values": {"band_gap_eV": 5.41, "gap_type": "indirect", "valence_top_at": "zone-boundary point k = (0.5, 0, 0.5)", "conduction_bottom_at": "zone-boundary point k = (0, 0, 1.5)", "least_direct_gap_eV": 5.59, "least_direct_gap_at": "zone-boundary point k = (0, 0, 1.5)", "sizes_of_the_largest_moments_within_atomic_spheres_μB": {"Mn": 4.32}}, "measured": ["Measured: ordered moment 5 μB (calcite, for Mn)."], "structure": {"cell": {"a": 4.784, "c": 15.609}, "sites": [["Mn", "6b", 0, 0, 0], ["C", "6a", 0, 0, 0.25], ["O", "18e", 0.2688, 0, 0.25]], "relaxed_in": "r²SCAN+U (U = 1.7 eV on Mn)", "starting_structure": "a calculated one from the Materials Project"}, "ground_state": {"method": "r²SCAN+U", "program": "dft", "energy_above_hull_meV_per_atom": 0, "band_gap_eV": 4.31, "magnetic_order": "antiferromagnetic"}, "notes_on_the_results": {"notes": ["The remaining notes are on the crystal's structure and ground state.", "The crystal's relaxation began in space group Cc with 10 atoms in the primitive cell, and ended within 0.03 Å of the higher symmetry of space group R-3c."], "on_the_method": {"known_error": "We have no test on such salts of divalent manganese, and in our tests on ten ionic halides without moments, to which it gave 4 to 6 eV, HSE06 was 1.1 to 2.6 eV narrower than the measured band gap."}}, "run_times": {"this_property": ["HSE06 single point with band energies (10 atoms, 48 k-points, bands at 4 k-points, spin-polarised): 43 s on 16 vCPUs (Intel Xeon)."]}}